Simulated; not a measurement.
{"formula": "KAg5S3", "space_group": "P-62c", "property": "point defect", "of": {"defect": "S vacancy", "site": ["S", "6h", 0.0895, 0.8728, 0.25]}, "method": {"name": "DD-RSH-CAM supercell at one k-point, with the atoms held where r²SCAN left them after a search in PBEsol, and corrected for its size", "program": "VASP 6.6.1, with our DFT code for the band gap and the permittivities, and pydefect 0.10.1 for the correction", "known_error": "Seven anion vacancies' levels were 0.2 eV from measured ones on average."}, "notes": ["The remaining notes are on the crystal's structure and ground state.", "r²SCAN puts Cu's and Ag's filled d levels too high, so such a compound's gap is typically 0.6 to 1.1 eV too narrow, and can close."], "caution": "Some of these results are doubtful; see the notes after them.", "values": {"host_band_gap_eV": 1.81, "stable_charges": [2, 1, 0], "further_charges_may_be_stable": true, "transition_levels": [{"charges": "+2/+1", "above_valence_band_eV": 0.04, "below_conduction_band_eV": 1.77}, {"charges": "+1/0", "above_valence_band_eV": 0.62, "below_conduction_band_eV": 1.19}]}, "structure": {"cell": {"a": 13.358, "c": 7.929}, "sites": [["K", "2a", 0, 0, 0], ["K", "4f", "1/3", "2/3", 0.0006], ["Ag", "6g", 0.475, 0, 0], ["Ag", "6h", 0.3085, 0.0036, 0.25], ["Ag", "6h", 0.3574, 0.3579, 0.25], ["Ag", "12i", 0.1541, 0.8208, 0.0004], ["S", "6h", 0.0895, 0.8728, 0.25], ["S", "6h", 0.1167, 0.5397, 0.25], ["S", "6h", 0.449, 0.2239, 0.25]], "relaxed_in": "r²SCAN", "starting_structure": "a measured one from the Crystallography Open Database"}, "ground_state": {"method": "r²SCAN", "program": "our DFT code", "energy_above_hull_meV_per_atom": 0, "magnetic_order": "none"}, "notes_on_the_results": {"notes": ["Charges from +2 to 0 were calculated, in a supercell of 108 atoms whose images lie 13.4 Å apart. There, at one mean-value k-point, away from Γ, VASP relaxed eight defect structures with PBEsol, and then, with r²SCAN, the best at each charge that the defect held. A relaxation stops, often at its first step in the second functional, once it is predicted to gain under 4 meV more in the first or 8 meV in the second, and that gain is counted. One that runs out of steps may have up to 50 meV left. The size correction (after Kumagai and Oba) uses a static permittivity of 8.8 to 10.4 by axis. Of three sites it is on the one that is lowest at a charge of +2, by 0.01 and 0.02 eV in PBEsol. Its other charges were started only there, and on another site its levels may differ.", "VASP then ran DD-RSH-CAM on three of the defect's structures and on the perfect cell, with the atoms held. Those are the states that were stable in r²SCAN or might become so, and the hybrid hasn't tested any other charge. The valence-band top is the perfect cell's highest level, moved by r²SCAN's step from its k-point to the true top, and the gap of 1.8 eV is DD-RSH-CAM's by our DFT code. DD-RSH-CAM's share of exact exchange falls from 100% at short range to 15% at long range, which is the inverse of the crystal's electronic permittivity, and is half way between at 0.4 Å.", "As the Fermi level rises through the gap, the defect's charge goes from +2 to +1, then 0. (+2/+1) lies 0.04 eV above the valence-band top and 1.77 eV below the conduction-band bottom. (+1/0) lies 0.62 eV above the valence-band top and 1.19 eV below the conduction-band bottom. No negative state was found to be stable in the gap.", "Counting from the valence-band top, the study from r²SCAN's energies, in HSE06's gap of 1.2 eV, has (+1/0) at 0.35 eV. That puts (+1/0) 0.86 eV below HSE06's conduction-band bottom.", "At a charge of +2, its 4 nearest Ag (at first 2.40 to 2.69 Å away) move by up to 0.3 Å outwards and 0.2 Å inwards. At a charge of +1, with one unpaired electron and 64% of the atoms' spin on two S and three Ag, its 4 nearest Ag (at first 2.40 to 2.69 Å away) move by up to 0.2 Å outwards and 0.3 Å inwards. At a charge of 0, its 4 nearest Ag (at first 2.40 to 2.69 Å away) move by up to 0.1 Å outwards and 0.4 Å inwards.", "No run was made at a negative charge, since the search stops where PBEsol shows no level of the defect's own for more electrons, so such a state isn't ruled out. That near the valence-band top, and at so high a charge, (+2/+1) may not lie in the gap at all, given the error of the correction for the cell's size."]}, "run_times": {"this_property": ["Our DFT code, r²SCAN DFPT permittivity and Born charges with their ground state (54 atoms, 36 k-points, 96-point k-mesh for the density and further k-points of its own for the field's response): 11 min on 16 vCPUs (Intel Xeon).", "Our DFT code, RPA@r²SCAN dielectric matrix at one q-point with its ground state (54 atoms, 1 k-point, 5,111 empty bands, 100 eV screening cutoff): 13 min on 16 vCPUs (Intel Xeon).", "Our DFT code, DD-RSH-CAM single point (54 atoms, 12 k-points): 19 min on 32 vCPUs (Intel Xeon).", "Our DFT code, r²SCAN single point (54 atoms, 12 k-points): 67 s on 4 vCPUs (Intel Xeon).", "Our DFT code, HSE06 single point, 2 runs (54 atoms, 12 k-points): 7.3 to 8.2 min each on 32 vCPUs (Intel Xeon).", "Our DFT code, r²SCAN single point with band energies (54 atoms, 36 k-points, bands at 4 k-points): 53 s on 16 vCPUs (Intel Xeon).", "Our DFT code, r²SCAN DFPT Γ-point phonons, permittivity and Born charges with their ground state (54 atoms, 36 k-points, 96-point k-mesh for the density and further k-points of its own for the field's response): 31 min on 16 vCPUs (Intel Xeon).", "pydefect, finite-size charge corrections, 10 runs: 1 to 4 s each on 4 vCPUs, summing to 29 s.", "Its runs, timed or not, include those on the perfect crystal, and the semilocal search for the defect's structures."]}}